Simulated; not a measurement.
{"formula": "BaCaFeF7", "space_group": "P2_1/c", "property": "magnetic ground state among collinear orders", "method": {"name": "r²SCAN+U (U = 2.5 eV on Fe)", "program": "dft", "known_error": "On oxides and halides with a U in our tests, it told rightly whether a magnet has a net moment or is an antiferromagnet in 158 of 184, missed measured ordered moments by 0.3 μB on average, and gave an order to 10 of 11 that really have none. Its competing phases and elements may have used any of our builds. Put on one zero, their energies agreed within 0.13 meV per atom in nine of ten, but about one magnetic run in fifty ended in another state."}, "notes": ["The moments are spins alone, and a site's is that within a sphere whose radius is about 0.4 of its atom's shortest bond.", "A label such as F1 counts that element's sites, in the structure's order.", "In our tests on five chlorides and bromides, the gap in r²SCAN with a U was up to 1.5 eV too narrow. We have tested no fluoride, whose gap may be several eV too narrow."], "caution": "Some of these results are doubtful; see the notes after them.", "structure": {"cell": {"a": 5.561, "b": 10.857, "c": 9.468, "beta": 92.18}, "sites": [["Ba", "4e", 0.2291, 0.1547, 0.4781], ["Ca", "4e", 0.2193, 0.573, 0.363], ["Fe", "4e", 0.3008, 0.6532, 0.7042], ["F", "4e", 0.0211, 0.7375, 0.7725], ["F", "4e", 0.1044, 0.5214, 0.1459], ["F", "4e", 0.1518, -0.0119, 0.1094], ["F", "4e", 0.2181, 0.7349, 0.5256], ["F", "4e", 0.4087, 0.1083, 0.8997], ["F", "4e", 0.4013, 0.5553, 0.8611], ["F", "4e", 0.4951, 0.7072, 0.2734]], "relaxed_in": "r²SCAN+U (U = 2.5 eV on Fe)", "starting_structure": "a calculated one from the Materials Project"}, "values": {"magnetic_order": "antiferromagnetic", "kind_of_order_is_decided_in_this_method": false, "net_moment_μB_per_formula_unit": 0.0, "site_moments_μB": {"Fe": [4.04, -4.04], "F1": [0.1, -0.1], "F3": [0.08, -0.08], "F4": [0.09, -0.09], "F5": [0.08, -0.08], "F6": [0.11, -0.11], "F7": [0.09, -0.09]}, "list_of_orders": [{"order": "the ground state's order (spins opposed in none of the Fe–Fe pairs at 5.18 Å, none at 5.56 Å and all at 5.62 Å)", "energy_meV_per_magnetic_atom": -0.6}, {"order": "spins opposed in none of the Fe–Fe pairs at 5.18 Å, all at 5.56 Å and all at 5.62 Å", "energy_meV_per_magnetic_atom": -0.5}, {"order": "spins opposed in half of the Fe–Fe pairs at 5.18 Å, none at 5.56 Å and all at 5.62 Å", "energy_meV_per_magnetic_atom": -0.3}, {"order": "spins opposed in none of the Fe–Fe pairs at 5.18 Å, all at 5.56 Å and none at 5.62 Å", "energy_meV_per_magnetic_atom": -0.3}, {"order": "spins opposed in all of the Fe–Fe pairs at 5.18 Å, all at 5.56 Å and all at 5.62 Å", "energy_meV_per_magnetic_atom": -0.2}, {"order": "parallel spins", "energy_meV_per_magnetic_atom": 0}]}, "ground_state": {"method": "r²SCAN+U", "program": "dft", "energy_above_hull_meV_per_atom": 27}, "notes_on_the_results": {"notes": ["By their coarse meshes of k-points, the list's energies can be several meV off.", "The lowest orders that were compared lie within 1 meV per magnetic atom of each other, so in this method the crystal would order only below about 10 K, if at all, unless other pairs of spins couple more strongly.", "The crystal's relaxation moved far from the starting structure.", "Another structure of this formula, one built by analogy with a form of BaCaCrF₇, in space group P2/c, lies 24 meV per atom below the crystal.", "The magnetic order is undecided, since the lowest states are too close to rank with confidence. One of them has a net moment of 2.5 μB per formula unit, and the values are for another. Spins are parallel out to 5.56 Å, and opposed in all of the Fe–Fe pairs at 5.62 Å and in all at 5.91 Å. The spins form alternating (100) layers, 2.2 to 3.3 Å apart.", "This is the lowest state found from 14 collinear starts. The list's distances and energies, per Fe, are from rougher runs with fewer k-points, on the structure relaxed from parallel spins. With the full k-points, and relaxed only where that promised a gain, this state lies 0.6 meV per Fe below parallel spins. Relaxing this order promised next to no gain, so its structure is the one to which the parallel start relaxed. The gap depends on the order: in r²SCAN+U and on the same k-points, another state, with a net moment of 2.5 μB per formula unit, has a gap that is 0.06 eV narrower. The list leaves out further states, from −0.3 up."]}}